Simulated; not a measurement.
{"formula": "MgNiSnO4", "space_group": "Imma", "property": "band gap", "method": {"name": "HSE06, without phonons or spin–orbit coupling, but for the values that name the coupling", "program": "dft", "known_error": "In our tests on 44 magnetic insulators of 3d metals, HSE06 missed the measured gap, mostly an edge of absorption, by 0.7 eV on average, and was usually too wide."}, "notes": ["Whether the gap is direct is judged in the zone of the magnetic cell, which is twice as large as the crystal's primitive cell and folds its bands.", "Excitations within a partly filled d shell can absorb light far below this gap.", "That is with the moments along c, and is only an estimate, since a magnet's band edges may be other states in the two methods.", "The remaining notes are on the crystal's structure and ground state.", "r²SCAN+U can choose the wrong magnetic order, or give one to a crystal that really has none."], "values": {"band_gap_eV": 3.16, "gap_type": "direct", "least_direct_gap_eV": 3.16, "band_gap_with_spin_orbit_eV": 3.16, "sizes_of_the_largest_moments_within_atomic_spheres_μB": {"Ni": 1.72}}, "structure": {"cell": {"a": 6.034, "b": 6.218, "c": 8.562}, "sites": [["Mg", "4e", 0, 0.25, 0.6344], ["Ni", "4c", 0.25, 0.25, 0.25], ["Sn", "4a", 0, 0, 0], ["O", "8h", 0, 0.0173, 0.2369], ["O", "8i", 0.2327, 0.25, 0.0035]], "relaxed_in": "r²SCAN+U (U = 2.4 eV on Ni)", "starting_structure": "a calculated one from the Alexandria database"}, "ground_state": {"method": "r²SCAN+U", "program": "dft", "energy_above_hull_meV_per_atom": 12, "band_gap_eV": 2.17, "band_gap_with_spin_orbit_eV": 2.17, "magnetic_order": "antiferromagnetic"}, "notes_on_the_results": {"notes": ["Spin–orbit coupling doesn't change the gap in r²SCAN+U on this structure, and so is taken not to change HSE06's."]}, "run_times": {"this_property": ["HSE06 single point with band energies (28 atoms, 24 k-points, bands at 2 k-points, spin-polarised): 52 s on 16 vCPUs (AMD EPYC)."]}}